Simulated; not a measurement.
{"formula": "WCoB", "space_group": "P2_1/m", "property": "Bader charges", "method": {"name": "r²SCAN, with Bader's analysis of the density", "program": "our DFT code", "known_error": "In our tests on over 100 crystals, our DFT code's and VASP's mean charges of an element differed by 0.01 e in the median, and by about 0.3 e at most, in perchlorates, where our DFT code's match a calculation with all the electrons."}, "notes": ["Sites are numbered by element in the order of the structure's list, and are given only where an element's atoms differ by 0.05 e or more.", "A Bader charge is not an oxidation state: in a salt it's usually smaller, and in an alloy it also counts how the atoms share the space.", "Our own script averages the atoms' charges, and gives any maximum of the density on a bond between two like atoms of a non-metal or metalloid to those atoms.", "Electrons between the atoms, as in an electride, count as an atom's unless the density has a maximum there.", "The values leave out spin–orbit coupling.", "The remaining notes are on the crystal's structure and ground state.", "r²SCAN puts the magnetic metals Cr, Fe and Co too low in energy beside many of their compounds, so one that has been made can seem unstable, most of all where that element is among its competing phases."], "values": {"mean_charges_e": {"W": 1.02, "Co": -0.17, "B": -0.85}, "charges_of_unlike_sites_e": {"W1": 1.07, "W2": 0.98, "W3": 1.01, "B1": -0.75, "B2": -0.98, "B3": -0.83}, "mean_basin_volumes_Å3": {"W": 12.5, "Co": 9.6, "B": 8.3}}, "structure": {"cell": {"a": 5.723, "b": 3.238, "c": 9.828, "beta": 90.48}, "sites": [["W", "2e", 0.0273, 0.25, 0.2117], ["W", "2e", 0.5313, 0.25, 0.1179], ["W", "2e", 0.6508, 0.25, 0.4216], ["Co", "2e", 0.0059, 0.25, 0.5901], ["Co", "2e", 0.1448, 0.25, 0.9622], ["Co", "2e", 0.6367, 0.25, 0.7039], ["B", "2e", 0.233, 0.25, 0.4196], ["B", "2e", 0.2683, 0.25, 0.7504], ["B", "2e", 0.7666, 0.25, 0.9162]], "relaxed_in": "r²SCAN", "starting_structure": "a calculated one from the Alexandria database"}, "ground_state": {"method": "r²SCAN", "program": "our DFT code", "energy_above_hull_meV_per_atom": 44, "magnetic_order": "none"}, "notes_on_the_results": {"notes": ["The remaining notes are on the crystal's structure and ground state.", "The crystal lies 44 meV per atom above another structure of this formula, a measured one (COD 1511056) in space group Pnma."]}, "run_times": {"this_property": ["Our DFT code, r²SCAN single point with Bader charges (18 atoms, 480 k-points): 52 s on 16 vCPUs (Intel Xeon)."]}}